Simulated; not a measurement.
{"step": "Si(CH3)3* → Si(CH3)2* + CH3*", "face": "θ-CuAl₂(001)", "about": "Part of a network of reactions for the thermal atomic layer deposition of CuAl2 on itself. The slab was cut from the crystal at rev-vdW-DF2's lattice (a = 6.044, c = 4.870 Å), and is 7.1 Å thick, with its lowest 55% of atoms held and Al outermost. In rev-vdW-DF2 it had the lowest surface energy of 29 endings of 9 low-index faces that aren't polar, each in its smallest cell, at chemical potentials midway between those of the film's equilibria with its two neighbouring solids. In rev-vdW-DF2's tests of this slab with Cl, CO and an adatom, a finer k-mesh than the energies' moved an energy of adsorption by up to 0.07 eV (5.8%), a wider cell (where the site was the same) by 0.02 eV (1.8%), and more held layers by 0.10 eV (8.0%), where the percentages are of those energies' mean size. The film is taken to be this form of the crystal, though it may grow in another, or be amorphous.", "method": "Plane-wave PAW DFT in our DFT code. rev-vdW-DF2 made the structures and vibrations, from starts that learned potentials proposed, and r²SCAN+rVV10, optB88-vdW and RPBE are single points on those structures. optB88-vdW is close kin to rev-vdW-DF2, so their agreement shows little, and RPBE has no dispersion, so it binds large fragments too weakly. A star marks what is adsorbed. Each fragment is alone in its cell on a clean face, where a film that grows is crowded and rough. Energies are electronic, with no zero-point energy unless they say so. The slab is Al64Cu24, with its lowest 48 atoms held, in a cell of 1.46 nm² by 25 Å, with a dipole correction. Its k-mesh is 3×3 for structures and 3×3 for energies, which are extrapolated from a Gaussian smearing of 0.2 eV. Each energy had a search for lower electronic states. rev-vdW-DF2's also tested for a magnet, and the other methods have spin only where it found one. Wavenumbers are with the slab held still, so by the reduced mass the stretch of a bond to one of its atoms is too low, by up to about half where that atom is much the lighter. Reactants and products are each at their lowest found, and apart, from runs that aren't among those timed here. Atoms count as bonded within 1.22 times the sum of their covalent radii plus 0.1 Å, and hollows of different stacking aren't told apart.", "search": "The learned potential PET-MAD began 18 scans and 40 guesses with the bonds half made, and refined the lowest, which it also tried at 24 other places. Another learned potential climbed from 32 copies of the lowest tops. DFT tried 4 of the lowest paths, and a lower one may exist. Moves between sites and conformers are taken to be faster than the step. One calculator jumped between all these structures, which is the likely cause of any warning on its trajectory's energy.", "known_errors": ["Against 15 barriers of small molecules on Ru, Rh, Ir and NiAl, derived from measurements (three are those of functionals that match molecular beams, one of them RPBE), the mean absolute error was 0.41 eV (46% of the mean size) in rev-vdW-DF2, 0.50 (55%) in r²SCAN+rVV10, 0.35 (39%) in optB88-vdW and 0.16 (18%) in RPBE. On average rev-vdW-DF2 put the 7 from the gas 0.56 eV (77%) too low, the 5 splittings on the surface 0.29 eV (31%) too low and the 3 recombinations 0.28 eV (22%) too high. In rev-vdW-DF2, 29 differences between them of over 0.2 eV (0.87 on average) were 58% off, and 86% had the right sign. So rev-vdW-DF2 missed our pass mark (0.2 eV and 25%, with differences under 50% off and 85% right in sign). RPBE met it. Trends between faces are barely tested. No measured case had a halogen, a precursor or a large ligand, or was on Mo or a silicide.", "A random 162 steps were searched again on PET-MAD alone, about three times as hard and from another seed. In rev-vdW-DF2 its top was over 0.1 eV lower (about 14% of a typical barrier) in 24, and that much higher in 11. Only 10 of the lower ones were converged saddles that lead to the products, and those were at most 0.5 eV lower.", "As a test of the program alone, VASP made r²SCAN+rVV10 single points on the same structures for 1099 steps of smaller fragments without spin. Its barriers differed from our DFT code's by a mean 0.004 eV (0.6% of their mean size), and by at most 0.03."], "outcome": "The top is a saddle that was converged on DFT's forces, with a negative curvature along its mode. DFT relaxations from its two sides gave the structures before and after it. Those could stop at 0.05 eV/Å, so either may be a shelf and no true minimum.", "top_above_the_reactants_eV": {"rev-vdW-DF2": 0.96, "r²SCAN+rVV10": 0.98, "optB88-vdW": 1.0, "RPBE": 1.08, "range": "0.12 eV, 12% of their mean size (0.04 eV without RPBE)"}, "reaction_energy_eV": {"rev-vdW-DF2": -0.05, "r²SCAN+rVV10": -0.13, "optB88-vdW": -0.08, "RPBE": -0.05, "range": "0.08 eV, of values near zero (0.08 eV without RPBE)", "signs": "agree"}, "rates": {"about": "By transition-state theory, at kT/h over the highest in free energy of the top and the two sides, with no tunnelling, diffusion or count of equivalent paths. Where two fragments meet, a constant is per site, and is to be multiplied by both coverages. The adsorbate's atoms vibrate harmonically on a rigid slab, with imaginary modes and those under 50 cm⁻¹ raised to that, which understates the entropy of what is loosely bound.", "°C": [200, 300, 400], "forward": {"rev-vdW-DF2_zero_point_change_to_the_top_eV": -0.05, "rev-vdW-DF2_prefactor_over_the_top_at_300_°C_per_s": "2.7e+12", "log10_rate_constant_per_s": {"rev-vdW-DF2": [2.7, 4.5, 5.7], "r²SCAN+rVV10": [2.5, 4.2, 5.5], "optB88-vdW": [2.3, 4.1, 5.4], "RPBE": [1.4, 3.3, 4.7], "range": [1.3, 1.2, 1.0], "range_without_RPBE": [0.4, 0.4, 0.3]}}, "backward": {"rev-vdW-DF2_zero_point_change_to_the_top_eV": 0.0, "rev-vdW-DF2_prefactor_over_the_top_at_300_°C_per_s": "9.9e+11", "log10_rate_constant_per_s": {"rev-vdW-DF2": [1.3, 3.1, 4.5], "r²SCAN+rVV10": [0.2, 2.2, 3.7], "optB88-vdW": [0.6, 2.6, 4.0], "RPBE": [0.0, 2.1, 3.5], "range": [1.3, 1.0, 1.0], "range_without_RPBE": [1.1, 0.9, 0.8]}}}, "in_rev-vdW-DF2": {"apart": {"Si(CH3)3*": "Si to 1 Al", "CH3*": "C to 1 Al", "Si(CH3)2*": "Si to 2 Al"}, "along_the_path": {"before": {"eV_against_the_top_on_the_structures_mesh": -0.95, "parting_Si5–C6_Å": 1.9, "bonded": "Si to 1 Al"}, "top": {"eV_against_the_top_on_the_structures_mesh": 0.0, "parting_Si5–C6_Å": 2.65, "bonded": "Si to 2 Al; C to 1 Al"}, "after": {"eV_against_the_top_on_the_structures_mesh": -0.4, "parting_Si5–C6_Å": 3.72, "bonded": "Si to 2 Al; C to 1 Al"}}, "at_the_top": {"bonds_to_the_slab_Å": {"Si5–Al(s)": [2.44, 2.79], "C6–Al(s)": [2.09]}, "own_bonds_Å": {"C1–Si5": 1.89, "Si5–C10": 1.89}, "bader_charge_e": -1.03, "bader_charges_e": {"C1": -0.72, "Si5": 1.01, "C6": -0.69, "C10": -0.7}, "work_function_eV": {"clean": 4.06, "with_it": 3.76}, "largest_move_of_a_slab_atom_Å": 0.52, "wavenumbers_cm-1": "162i 41 72 85 95 128 154 176 192 218 226 278 383 555 623 630 652 701 727 737 829 1152 1218 1229 1370 1387 1391 1392 1401 1410 2899 2921 2923 2974 2993 2995 3008 3018 3036", "structure_Å": "C1 0.00 0.00 3.32; H2 0.40 0.82 3.93; H3 0.81 -0.38 2.68; H4 -0.31 -0.81 4.00; Si5 -1.52 0.52 2.31; C6 -1.35 3.16 2.47; H7 -0.77 4.09 2.30; H8 -2.36 3.43 2.82; H9 -0.82 2.65 3.28; C10 -2.92 0.77 3.56; H11 -2.61 1.34 4.45; H12 -3.79 1.26 3.10; H13 -3.24 -0.24 3.88; Al(s) -2.18 -0.47 0.18; Al(s) -1.32 2.59 0.46"}}, "run_times": ["a search for a fragment's poses with the learned potential PET-MAD (101 atoms): 526 s on 16 vCPUs (AMD EPYC).", "a search for a step's saddles with the learned potential PET-MAD (101 atoms): 1,642 s on 16 vCPUs (AMD EPYC).", "rev-vdW-DF2 search for a saddle and its ends in our DFT code, with the learned potential PET-MAD choosing the steps, 2 runs (101 atoms): 1,094 to 2,047 s each on 16 vCPUs (AMD EPYC).", "rev-vdW-DF2 relaxation of a slab in our DFT code (88 atoms): 45 s on 16 vCPUs (AMD EPYC).", "rev-vdW-DF2 single point on a slab in our DFT code, with a search for lower electronic states, 3 runs (88 to 101 atoms): 29 to 459 s each on 16 vCPUs (AMD EPYC).", "r²SCAN+rVV10 single point on a slab in our DFT code, with a search for lower electronic states, 2 runs (88 to 101 atoms): 112 to 257 s each on 16 vCPUs (AMD EPYC).", "optB88-vdW single point on a slab in our DFT code, with a search for lower electronic states, 2 runs (88 to 101 atoms): 32 to 60 s each on 16 vCPUs (AMD EPYC).", "RPBE single point on a slab in our DFT code, with a search for lower electronic states, 2 runs (88 to 101 atoms): 34 to 54 s each on 16 vCPUs (AMD EPYC).", "searches for saddles and their ends with a learned potential, and not DFT (101 atoms): 23 s on one shared H100.", "rev-vdW-DF2 force constants of an adsorbate by finite differences in our DFT code, 3 runs (101 atoms): 919 to 1,251 s each on 16 vCPUs (AMD EPYC)."]}